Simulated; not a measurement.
{"step": "SiF* → F* + Si*", "face": "HfSi(210)", "about": "Part of a network of reactions for the thermal atomic layer deposition of HfSi on itself. The slab was cut from the crystal at rev-vdW-DF2's lattice (a = 6.878, b = 3.778, c = 5.234 Å), and is 6.0 Å thick, with its lowest 42% of atoms held and Si outermost. In rev-vdW-DF2 it had the lowest surface energy of 39 endings of 9 low-index faces that aren't polar, each in its smallest cell, at chemical potentials midway between those of the film's equilibria with its two neighbouring solids. In rev-vdW-DF2's tests of this slab with Cl, CO and an adatom, a finer k-mesh than the energies' moved an energy of adsorption by up to 0.004 eV (0.2%), a wider cell (where the site was the same) by 0.009 eV (0.5%), and more held layers by 0.07 eV (4.1%), where the percentages are of those energies' mean size.", "method": "Plane-wave PAW DFT in our DFT code. rev-vdW-DF2 made the structures and vibrations, from starts that learned potentials proposed, and r²SCAN+rVV10, optB88-vdW and RPBE are single points on those structures. optB88-vdW is close kin to rev-vdW-DF2, so their agreement shows little, and RPBE has no dispersion, so it binds large fragments too weakly. A star marks what is adsorbed. Each fragment is alone in its cell on a clean face, where a film that grows is crowded and rough. Energies are electronic, with no zero-point energy unless they say so. The slab is Hf24Si24, with its lowest 20 atoms held, in a cell of 1.07 nm² by 20 Å, with a dipole correction. Its k-mesh is 2×2 shifted for structures and 3×3 for energies, which are extrapolated from a Gaussian smearing of 0.2 eV. Each energy had a search for lower electronic states. rev-vdW-DF2's also tested for a magnet, and the other methods have spin only where it found one. Wavenumbers are with the slab held still, so by the reduced mass the stretch of a bond to one of its atoms is too low, by up to about half where that atom is much the lighter. Reactants and products are each at their lowest found, and apart, from runs that aren't among those timed here. Atoms count as bonded within 1.22 times the sum of their covalent radii plus 0.1 Å, and hollows of different stacking aren't told apart.", "search": "The learned potential PET-MAD began 18 scans and 40 guesses with the bonds half made, and refined the lowest, which it also tried at 24 other places. Another learned potential climbed from 32 copies of the lowest tops. DFT tried 4 of the lowest paths, and a lower one may exist. Moves between sites and conformers are taken to be faster than the step. One calculator jumped between all these structures, which is the likely cause of any warning on its trajectory's energy.", "known_errors": ["Against 15 barriers of small molecules on Ru, Rh, Ir and NiAl, derived from measurements (three are those of functionals that match molecular beams, one of them RPBE), the mean absolute error was 0.41 eV (46% of the mean size) in rev-vdW-DF2, 0.50 (55%) in r²SCAN+rVV10, 0.35 (39%) in optB88-vdW and 0.16 (18%) in RPBE. On average rev-vdW-DF2 put the 7 from the gas 0.56 eV (77%) too low, the 5 splittings on the surface 0.29 eV (31%) too low and the 3 recombinations 0.28 eV (22%) too high. In rev-vdW-DF2, 29 differences between them of over 0.2 eV (0.87 on average) were 58% off, and 86% had the right sign. So rev-vdW-DF2 missed our pass mark (0.2 eV and 25%, with differences under 50% off and 85% right in sign). RPBE met it. Trends between faces are barely tested. No measured case had a halogen, a precursor or a large ligand, or was on Mo or a silicide.", "A random 162 steps were searched again on PET-MAD alone, about three times as hard and from another seed. In rev-vdW-DF2 its top was over 0.1 eV lower (about 14% of a typical barrier) in 24, and that much higher in 11. Only 10 of the lower ones were converged saddles that lead to the products, and those were at most 0.5 eV lower.", "As a test of the program alone, VASP made r²SCAN+rVV10 single points on the same structures for 1099 steps of smaller fragments without spin. Its barriers differed from our DFT code's by a mean 0.004 eV (0.6% of their mean size), and by at most 0.03."], "outcome": "The top is a saddle that was converged on DFT's forces, with a negative curvature along its mode. DFT relaxations from its two sides gave the structures before and after it. Those could stop at 0.05 eV/Å, so either may be a shelf and no true minimum.", "top_above_the_reactants_eV": {"rev-vdW-DF2": 0.17, "r²SCAN+rVV10": 0.19, "optB88-vdW": 0.17, "RPBE": 0.13, "range": "0.06 eV, 36% of their mean size (0.02 eV without RPBE)"}, "reaction_energy_eV": {"rev-vdW-DF2": -0.62, "r²SCAN+rVV10": -0.72, "optB88-vdW": -0.58, "RPBE": -0.75, "range": "0.17 eV, 25% of their mean size (0.14 eV without RPBE)", "signs": "agree"}, "rates": {"about": "By transition-state theory, at kT/h over the highest in free energy of the top and the two sides, with no tunnelling, diffusion or count of equivalent paths. Where two fragments meet, a constant is per site, and is to be multiplied by both coverages. The adsorbate's atoms vibrate harmonically on a rigid slab, with imaginary modes and those under 50 cm⁻¹ raised to that, which understates the entropy of what is loosely bound.", "°C": [200, 300, 400], "forward": {"rev-vdW-DF2_zero_point_change_to_the_top_eV": -0.01, "rev-vdW-DF2_prefactor_over_the_top_at_300_°C_per_s": "5.4e+12", "log10_rate_constant_per_s": {"rev-vdW-DF2": [11.0, 11.4, 11.6], "r²SCAN+rVV10": [10.9, 11.2, 11.5], "optB88-vdW": [11.1, 11.4, 11.6], "RPBE": [11.5, 11.7, 11.9], "range": [0.6, 0.5, 0.4], "range_without_RPBE": [0.2, 0.2, 0.1]}}, "backward": {"rev-vdW-DF2_zero_point_change_to_the_top_eV": -0.01, "rev-vdW-DF2_prefactor_over_the_top_at_300_°C_per_s": "2.1e+12", "log10_rate_constant_per_s": {"rev-vdW-DF2": [4.0, 5.5, 6.5], "r²SCAN+rVV10": [2.7, 4.4, 5.6], "optB88-vdW": [4.5, 5.9, 6.8], "RPBE": [3.1, 4.7, 5.9], "range": [1.8, 1.5, 1.2], "range_without_RPBE": [1.8, 1.5, 1.2]}}}, "in_rev-vdW-DF2": {"apart": {"SiF*": "F to 1 Hf; Si to 2 Hf and 1 Si", "F*": "F to 1 Hf", "Si*": "Si to 3 Hf and 2 Si"}, "along_the_path": {"before": {"eV_against_the_top_on_the_structures_mesh": -0.06, "parting_F1–Si2_Å": 1.86, "bonded": "F to 1 Hf; Si to 2 Hf and 1 Si"}, "top": {"eV_against_the_top_on_the_structures_mesh": 0.0, "parting_F1–Si2_Å": 2.25, "bonded": "F to 1 Hf; Si to 2 Hf and 1 Si"}, "after": {"eV_against_the_top_on_the_structures_mesh": -0.46, "parting_F1–Si2_Å": 4.2, "bonded": "F to 1 Hf; Si to 2 Hf and 2 Si"}}, "at_the_top": {"bonds_to_the_slab_Å": {"F1–Hf(s)": [2.01], "Si2–Si(s)": [2.32], "Si2–Hf(s)": [2.66, 3.03]}, "own_bonds_Å": {"F1–Si2": 2.25}, "bader_charge_e": -0.67, "bader_charges_e": {"F1": -0.74, "Si2": 0.08}, "work_function_eV": {"clean": 4.4, "with_it": 4.78}, "d_band_centre_of_the_bonded_atoms_when_clean_eV": 1.43, "largest_move_of_a_slab_atom_Å": 0.26, "wavenumbers_cm-1": "117i 124 138 209 287 458", "structure_Å": "F1 0.00 0.00 1.81; Si2 -2.04 -0.90 1.55; Hf(s) 0.29 -0.04 -0.18; Hf(s) -2.97 -0.25 -0.86; Si(s) -1.26 -2.42 -0.01"}}, "run_times": ["a search for a fragment's poses with the learned potential PET-MAD (50 atoms): 171 s on 16 vCPUs (Intel Xeon).", "a search for a step's saddles with the learned potential PET-MAD (50 atoms): 451 s on 16 vCPUs (Intel Xeon).", "rev-vdW-DF2 search for a saddle and its ends in our DFT code, with the learned potential PET-MAD choosing the steps, 2 runs (50 atoms): 397 to 399 s each on 16 vCPUs (AMD EPYC).", "rev-vdW-DF2 relaxation of a slab in our DFT code (48 atoms): 69 s on 16 vCPUs (Intel Xeon).", "rev-vdW-DF2 single point on a slab in our DFT code, with a search for lower electronic states, 3 runs (48 to 50 atoms): 19 to 487 s each on 16 vCPUs (AMD EPYC, Intel Xeon).", "r²SCAN+rVV10 single point on a slab in our DFT code, with a search for lower electronic states, 2 runs (48 to 50 atoms): 104 to 219 s each on 16 vCPUs (AMD EPYC, Intel Xeon).", "optB88-vdW single point on a slab in our DFT code, with a search for lower electronic states, 2 runs (48 to 50 atoms): 36 to 58 s each on 16 vCPUs (Intel Xeon).", "RPBE single point on a slab in our DFT code, with a search for lower electronic states, 2 runs (48 to 50 atoms): 28 to 52 s each on 16 vCPUs (AMD EPYC, Intel Xeon).", "searches for saddles and their ends with a learned potential, and not DFT (50 atoms): 11 s on one shared H100.", "rev-vdW-DF2 force constants of an adsorbate by finite differences in our DFT code (50 atoms): 179 s on 16 vCPUs (Intel Xeon)."]}